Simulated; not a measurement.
{"formula": "BiSbS3", "space_group": "C2/m", "property": "lattice thermal conductivity", "of": {"temperature_K": 600}, "method": {"name": "the phonons' Boltzmann equation by relaxation times, with three-phonon and isotope scattering, and wave-like tunnelling between branches, on forces from r²SCAN+rVV10", "program": "The DFT code and phono3py 4.13, with our own scripts for the force constants", "known_error": "In our tests near 300 K, some in PBEsol, crystals that were too anharmonic for this method or had imaginary modes came out at 0.3 to 4 times the measured value."}, "notes": ["Bi and Sb are ordered here on sites with like surroundings, over which a real sample may mix them at random. The conductivity is the ordered model's. Scattering by disorder is left out, so the disordered alloy's may be several times lower, above all where it mixes unlike masses.", "Wavevectors q are in the reciprocal axes of the conventional cell.", "The vibrations are calculated without spin–orbit coupling, which can shift them with such heavy atoms.", "The remaining notes are on the crystal's structure and ground state.", "Without spin–orbit coupling, a narrow gap in r²SCAN+rVV10 of a compound of Sb, Te, Hg or Tl can be too wide as well as too narrow."], "caution": "Some of these results are doubtful; see the notes after them.", "structure": {"cell": {"a": 17.034, "b": 3.859, "c": 7.879, "beta": 99.75}, "sites": [["Bi", "4i", 0.2234, 0, 0.2393], ["Sb", "4i", 0.4461, 0, 0.3], ["S", "4i", 0.0275, 0, 0.2209], ["S", "4i", 0.1825, 0, 0.5975], ["S", "4i", 0.3396, 0, 0.0383]], "relaxed_in": "r²SCAN+rVV10", "starting_structure": "a calculated one from the Alexandria database"}, "values": {"conductivity_W_per_m_K": null}, "ground_state": {"method": "r²SCAN+rVV10", "program": "dft", "energy_above_hull_meV_per_atom": 89, "magnetic_order": "none"}, "notes_on_the_results": {"notes": ["The conductivity isn't settled, since the fitted force constants give imaginary phonons, among them one of 6i cm⁻¹ at the zone-boundary point q = (1, 0, 0) (in the Brillouin zone of C2/m), moving the atoms mostly along b, with 42% of its kinetic energy on Sb, 37% on Bi and 22% on S, which may be the fit's error or a real instability.", "With the imaginary modes simply left out, phono3py gives 1.0 W/(m K) at 600 K, as a mean over directions, with principal values from 0.44 to 1.8. That is by relaxation times and tunnelling, and without four-phonon scattering. It may be far off, and counts as no value. In our test in DFT, five real crystals with modes of up to 110i cm⁻¹ came out at 0.3 to 1.9 times their measured conductivities.", "Its harmonic spectrum, by frozen waves, leaves it unsettled whether any mode is imaginary. The lowest came out at 7i cm⁻¹ at the zone-boundary point q = (1, 0, 0).", "The remaining notes are on the crystal's structure and ground state.", "Another structure of this formula, one from the Materials Project in space group Pnma, lies 87 meV per atom below the crystal."]}, "run_times": {"this_property": ["Drawing of randomly displaced supercells: 1 s on 4 vCPUs (Intel Xeon).", "r²SCAN+rVV10 single point, 146 runs: from 6 s (30 atoms, 2×2×2 k-mesh) to 29 s (50 atoms, 18 k-points) on 16 vCPUs, summing to 26 min.", "r²SCAN DFPT permittivity and Born charges with their ground state (10 atoms, 96 k-points, further k-points of its own for the field's response): 42 s on 16 vCPUs (AMD EPYC).", "phono3py, harmonic phonons, after a fit of force constants to given forces (10 atoms, 918 q-points): 55 s on 16 vCPUs (AMD EPYC).", "phono3py, phonon Boltzmann transport by relaxation times with three-phonon scattering, after a fit of force constants to given forces (10 atoms, 918 q-points): 3.0 min on 16 vCPUs (AMD EPYC).", "Together these used 8.1 vCPU-hours."]}}